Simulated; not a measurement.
{"formula": "AuGa2", "space_group": "Fm-3m", "property": "electron–phonon coupling and superconductivity", "method": {"name": "Harmonic phonons and their coupling to the electrons by linear response in PBEsol, with spin–orbit coupling, and then the isotropic Eliashberg equations, with an assumed μ* of 0.13, the conventional value (arXiv:cond-mat/9604124), which we take at the phonons' root mean square energy", "program": "dft", "known_error": "In our tests on 11 heavy superconductors it gave 0.4 to 3.4 times the measured transition temperatures, and typically 0.8 times."}, "notes": ["The mesh of phonons stands for a supercell 13 Å wide. The electrons' smearing of 0.4 eV, with which the phonons were calculated, can hide a weak charge-density wave. For the sums over the Fermi surface, the phonons and their coupling were interpolated onto a much denser mesh.", "Our own script gets the gap at 0 K, which is Δ and not 2Δ, from the isotropic transition by Mitrović's fit, the coherence length from that gap, and the penetration depth from λ and the plasma energy, as means over directions for a crystal without defects.", "It's in PBEsol since the DFT code's linear response in r²SCAN doesn't take spin–orbit coupling."], "caution": "Some of these results are doubtful; see the notes after them.", "values": {"electron_phonon_coupling_lambda": 0.51, "lambda_by_the_element_that_moves": {"Au": 0.22, "Ga": 0.29}, "three_lowest_branches_share_of_lambda_percent": 55, "most_strongly_coupled_share_of_the_zone_that_gives_half_of_lambda_percent": 38, "superconducting_temperature_K": 0.69, "superconducting_temperature_at_other_mu_star_K": {"0.10": 1.2, "0.16": 0.35}, "superconducting_temperature_anisotropic_K": 0.74, "superconducting_temperature_by_mcmillans_formula_K": 0.86, "superconducting_temperature_by_allen_and_dynes_formula_K": 0.88, "superconducting_gap_meV": 0.1, "london_penetration_depth_nm": 34, "coherence_length_nm": 1500, "sommerfeld_coefficient_with_phonon_enhancement_mJ_per_K2_per_mol_of_formula_units": 3.3, "states_of_both_spins_at_fermi_level_per_eV_per_atom": 0.31, "plasma_energy_eV": 7.2, "root_mean_square_fermi_speed_1e6_m_per_s": 1.11, "coupling_weighted_logarithmic_mean_phonon_energy_meV": 9.4, "coupling_weighted_root_mean_square_phonon_energy_meV": 13, "lambda_times_mean_square_phonon_energy_meV2": 90, "phonon_energy_below_which_half_of_lambda_lies_meV": 10, "highest_phonon_energy_meV": 23}, "measured": ["The measured resistivity is 12.9 μΩ cm, at 293 K (quoted by Hsu et al., Office of Naval Research Technical Report No. 11, 1988).", "A measured resistivity includes scattering by defects, and in a magnet by spins.", "Measured: Sommerfeld coefficient 0.9 mJ/(K²·mol of atoms) (CaF2 type, low-temperature calorimetry).", "Measured: electron–phonon coupling constant 0.442 (fluorite, single crystal, by McMillan's formula, from measured Tc, assuming mu* = 0.1).", "Measured: superconducting temperature 1.09 K (fluorite, single crystal, transition midpoint, nominal composition, minor second phase, ac magnetic susceptibility).", "Measured: superconducting temperature 1.12 K (C1).", "Measured: superconducting temperature 1.81 K (fluorite, polycrystal, transition midpoint, nominal composition, probably slightly Ga-rich, minor second phase, ac magnetic susceptibility)."], "structure": {"cell": {"a": 6.099}, "sites": [["Au", "4a", 0, 0, 0], ["Ga", "8c", 0.25, 0.25, 0.25]], "relaxed_in": "r²SCAN", "starting_structure": "a measured one from the Crystallography Open Database"}, "ground_state": {"method": "r²SCAN", "program": "dft", "energy_above_hull_meV_per_atom": 0, "magnetic_order": "none"}, "notes_on_the_results": {"notes": ["The values aren't for the structure given, but for the one to which it relaxes again in PBEsol without spin–orbit coupling, where its volume is 0.7% smaller.", "The anisotropic transition temperature is from equations that let the gap vary over the Fermi surface, and follow the density of states away from the Fermi level. At a quarter of that temperature, the middle 90% of the states at the Fermi level have gaps of 0.082 to 0.124 meV, a spread of 38% of their mean. With a transition under 1 K, that spread is unsure, and isn't among the values.", "With an eighth of the points on the mesh for the Fermi surface, λ comes out 1% lower, and the transition within 0.1 K. The full mesh's density of states is within 3% of the converged one. The phonons' own mesh wasn't refined. The phonons were calculated directly at none of the wavevectors that would double the primitive cell, so an instability there could be missed."]}, "run_times": {"this_property": ["PBEsol single point (3 atoms, 6×6×6 k-mesh): 4 s on 4 vCPUs (AMD EPYC).", "PBEsol relaxation, 2 runs (3 atoms): 6 s (9×9×9 k-mesh, 4 steps) and 11 s (16×16×16 k-mesh, 5 steps) on 4 vCPUs (AMD EPYC).", "PBEsol+SOC DFPT electron–phonon coupling with its ground state, Boltzmann resistivity and Eliashberg equations (3 atoms, 9×9×9 k-mesh, 3×3×3 q-mesh, 24×24×24 fine k- and q-mesh): 6.8 min on 60 vCPUs (Intel Xeon).", "Together these used 6.8 vCPU-hours."]}}